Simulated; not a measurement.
{"series": "X–H + H′₂ → X–H′ + HH′ (X is the site's own atom), at the dangling bond that H127 leaves in a stack of SiO₂ on Si(110), and in stacks of the same bonding, by the channel's share of Ge", "what_changes": "the channel's share of Ge", "about": "These values are gathered from the members' own records, and the series may have further members that aren't given here. A pair of members is compared in the methods that have both. The methods disagree on it if two put it in opposite orders, each by more than any stated margin, and it's otherwise too close to tell if one is within that margin. Signs are counted likewise. A percentage is null where the mean size is within the margin. Agreement between methods doesn't show that they're right.", "quantities": [{"quantity": "the barrier from the start, in eV", "methods_and_checks": ["Plane-wave PAW DFT, with waves that fade out about a cutoff of 510 eV and end at 561, the one k-point (¼, ¼, ¼) and 0.01 eV of Gaussian smearing. A learned potential proposed each route, and r²SCAN and HSE06 each relaxed its ends and its elastic band, unless a member's note says otherwise. The other hybrids are single points on HSE06's path, and the other functionals on r²SCAN's. Each member has its own lowest route, so the partner atoms can differ, as well as what the series changes. A route has a start and an end. Each is this route's own local minimum, with the reactants or the products side by side, and their lowest form can lie well under it. Against 10 measured activation energies of H₂'s reaction with dangling bonds and of the H's loss, with zero-point terms, HSE06 was 0.35 eV off on average (16% of their size). That missed our marks, but beat predicting no change between like cases. The others' mean misses were: HISS 0.36 eV (17%), r²SCAN 0.39 eV (18%). At the Si and Ge of a channel, its barriers counted from H₂ in the gas were on average 0.33 eV too low (21%), and its energies to free an H atom 0.48 eV too high (18%). Some of the measured barriers count from H₂ dissolved in the oxide, which could move that first error by 0.1 eV (6%) either way. Those are all in Si, SiGe, SiC or SiO₂, and no other material's, passivant's or step's energy was checked."], "members": [{"member": "0%: a dangling bond on Si, backed by three O, with Si", "note": "In HSE06 the program warned that the band's barrier is doubtful. In HSE06 the top wasn't confirmed as a saddle point of first order.", "HSE06": 2.46, "HISS": 2.63, "r²SCAN": 2.42, "r²SCAN+rVV10": 2.41, "RPBE": 2.33}, {"member": "25%: a dangling bond on Si, backed by three O, with Si₀.₇₅Ge₀.₂₅", "HSE06": 2.56, "HISS": 2.73, "r²SCAN": 2.5, "r²SCAN+rVV10": 2.5, "RPBE": 2.47}], "agreement": {"margin": 0.05, "all methods": {"on_each_member's_sign": {"agree": 2, "disagree": 0}, "on_each_pair's_order": {"agree": 1, "disagree": 0}}, "HISS against HSE06": {"on_each_member's_sign": {"agree": 2, "disagree": 0}, "on_each_pair's_order": {"agree": 1, "disagree": 0}, "mean_difference": 0.17, "mean_absolute_difference_as_percent_of_the_mean_size": 6.8, "mean_absolute_difference_in_changes_between_members_as_percent_of_their_mean_size": 0.0}, "r²SCAN against HSE06": {"on_each_member's_sign": {"agree": 2, "disagree": 0}, "on_each_pair's_order": {"agree": 1, "disagree": 0}, "mean_difference": -0.05, "mean_absolute_difference_as_percent_of_the_mean_size": 2.0, "mean_absolute_difference_in_changes_between_members_as_percent_of_their_mean_size": 20.0}, "r²SCAN+rVV10 against HSE06": {"on_each_member's_sign": {"agree": 2, "disagree": 0}, "on_each_pair's_order": {"agree": 1, "disagree": 0}, "mean_difference": -0.055, "mean_absolute_difference_as_percent_of_the_mean_size": 2.2, "mean_absolute_difference_in_changes_between_members_as_percent_of_their_mean_size": 10.0}, "RPBE against HSE06": {"on_each_member's_sign": {"agree": 2, "disagree": 0}, "on_each_pair's_order": {"agree": 1, "disagree": 0}, "mean_difference": -0.11, "mean_absolute_difference_as_percent_of_the_mean_size": 4.4, "mean_absolute_difference_in_changes_between_members_as_percent_of_their_mean_size": 40.0}}}, {"quantity": "the reverse barrier, in eV", "methods_and_checks": ["Plane-wave PAW DFT, with waves that fade out about a cutoff of 510 eV and end at 561, the one k-point (¼, ¼, ¼) and 0.01 eV of Gaussian smearing. A learned potential proposed each route, and r²SCAN and HSE06 each relaxed its ends and its elastic band, unless a member's note says otherwise. The other hybrids are single points on HSE06's path, and the other functionals on r²SCAN's. Each member has its own lowest route, so the partner atoms can differ, as well as what the series changes. A route has a start and an end. Each is this route's own local minimum, with the reactants or the products side by side, and their lowest form can lie well under it. Against 10 measured activation energies of H₂'s reaction with dangling bonds and of the H's loss, with zero-point terms, HSE06 was 0.35 eV off on average (16% of their size). That missed our marks, but beat predicting no change between like cases. The others' mean misses were: HISS 0.36 eV (17%), r²SCAN 0.39 eV (18%). At the Si and Ge of a channel, its barriers counted from H₂ in the gas were on average 0.33 eV too low (21%), and its energies to free an H atom 0.48 eV too high (18%). Some of the measured barriers count from H₂ dissolved in the oxide, which could move that first error by 0.1 eV (6%) either way. Those are all in Si, SiGe, SiC or SiO₂, and no other material's, passivant's or step's energy was checked."], "members": [{"member": "0%: a dangling bond on Si, backed by three O, with Si", "note": "In HSE06 the program warned that the band's barrier is doubtful. In HSE06 the top wasn't confirmed as a saddle point of first order.", "HSE06": 2.56, "HISS": 2.73, "r²SCAN": 2.5, "r²SCAN+rVV10": 2.5, "RPBE": 2.48}, {"member": "25%: a dangling bond on Si, backed by three O, with Si₀.₇₅Ge₀.₂₅", "HSE06": 2.45, "HISS": 2.63, "r²SCAN": 2.41, "r²SCAN+rVV10": 2.41, "RPBE": 2.32}], "agreement": {"margin": 0.05, "all methods": {"on_each_member's_sign": {"agree": 2, "disagree": 0}, "on_each_pair's_order": {"agree": 1, "disagree": 0}}, "HISS against HSE06": {"on_each_member's_sign": {"agree": 2, "disagree": 0}, "on_each_pair's_order": {"agree": 1, "disagree": 0}, "mean_difference": 0.175, "mean_absolute_difference_as_percent_of_the_mean_size": 7.0, "mean_absolute_difference_in_changes_between_members_as_percent_of_their_mean_size": 9.1}, "r²SCAN against HSE06": {"on_each_member's_sign": {"agree": 2, "disagree": 0}, "on_each_pair's_order": {"agree": 1, "disagree": 0}, "mean_difference": -0.05, "mean_absolute_difference_as_percent_of_the_mean_size": 2.0, "mean_absolute_difference_in_changes_between_members_as_percent_of_their_mean_size": 18.2}, "r²SCAN+rVV10 against HSE06": {"on_each_member's_sign": {"agree": 2, "disagree": 0}, "on_each_pair's_order": {"agree": 1, "disagree": 0}, "mean_difference": -0.05, "mean_absolute_difference_as_percent_of_the_mean_size": 2.0, "mean_absolute_difference_in_changes_between_members_as_percent_of_their_mean_size": 18.2}, "RPBE against HSE06": {"on_each_member's_sign": {"agree": 2, "disagree": 0}, "on_each_pair's_order": {"agree": 1, "disagree": 0}, "mean_difference": -0.105, "mean_absolute_difference_as_percent_of_the_mean_size": 4.2, "mean_absolute_difference_in_changes_between_members_as_percent_of_their_mean_size": 45.5}}}, {"quantity": "the reaction energy, in eV", "methods_and_checks": ["Plane-wave PAW DFT, with waves that fade out about a cutoff of 510 eV and end at 561, the one k-point (¼, ¼, ¼) and 0.01 eV of Gaussian smearing. A learned potential proposed each route, and r²SCAN and HSE06 each relaxed its ends and its elastic band, unless a member's note says otherwise. The other hybrids are single points on HSE06's path, and the other functionals on r²SCAN's. Each member has its own lowest route, so the partner atoms can differ, as well as what the series changes. A route has a start and an end. Each is this route's own local minimum, with the reactants or the products side by side, and their lowest form can lie well under it. Against 10 measured activation energies of H₂'s reaction with dangling bonds and of the H's loss, with zero-point terms, HSE06 was 0.35 eV off on average (16% of their size). That missed our marks, but beat predicting no change between like cases. The others' mean misses were: HISS 0.36 eV (17%), r²SCAN 0.39 eV (18%). At the Si and Ge of a channel, its barriers counted from H₂ in the gas were on average 0.33 eV too low (21%), and its energies to free an H atom 0.48 eV too high (18%). Some of the measured barriers count from H₂ dissolved in the oxide, which could move that first error by 0.1 eV (6%) either way. Those are all in Si, SiGe, SiC or SiO₂, and no other material's, passivant's or step's energy was checked."], "members": [{"member": "0%: a dangling bond on Si, backed by three O, with Si", "note": "In HSE06 the program warned that the band's barrier is doubtful. In HSE06 the top wasn't confirmed as a saddle point of first order.", "HSE06": -0.1, "HISS": -0.09, "r²SCAN": -0.09, "r²SCAN+rVV10": -0.09, "RPBE": -0.14}, {"member": "25%: a dangling bond on Si, backed by three O, with Si₀.₇₅Ge₀.₂₅", "HSE06": 0.11, "HISS": 0.1, "r²SCAN": 0.09, "r²SCAN+rVV10": 0.09, "RPBE": 0.15}], "agreement": {"margin": 0.05, "all methods": {"on_each_member's_sign": {"agree": 2, "disagree": 0}, "on_each_pair's_order": {"agree": 1, "disagree": 0}}, "HISS against HSE06": {"on_each_member's_sign": {"agree": 2, "disagree": 0}, "on_each_pair's_order": {"agree": 1, "disagree": 0}, "mean_difference": 0.0, "mean_absolute_difference_as_percent_of_the_mean_size": 9.5, "mean_absolute_difference_in_changes_between_members_as_percent_of_their_mean_size": 9.5}, "r²SCAN against HSE06": {"on_each_member's_sign": {"agree": 2, "disagree": 0}, "on_each_pair's_order": {"agree": 1, "disagree": 0}, "mean_difference": -0.005, "mean_absolute_difference_as_percent_of_the_mean_size": 14.3, "mean_absolute_difference_in_changes_between_members_as_percent_of_their_mean_size": 14.3}, "r²SCAN+rVV10 against HSE06": {"on_each_member's_sign": {"agree": 2, "disagree": 0}, "on_each_pair's_order": {"agree": 1, "disagree": 0}, "mean_difference": -0.005, "mean_absolute_difference_as_percent_of_the_mean_size": 14.3, "mean_absolute_difference_in_changes_between_members_as_percent_of_their_mean_size": 14.3}, "RPBE against HSE06": {"on_each_member's_sign": {"agree": 2, "disagree": 0}, "on_each_pair's_order": {"agree": 1, "disagree": 0}, "mean_difference": 0.0, "mean_absolute_difference_as_percent_of_the_mean_size": 38.1, "mean_absolute_difference_in_changes_between_members_as_percent_of_their_mean_size": 38.1}}}, {"quantity": "the top's height over the separated reactants, with the site neutral, any molecule in the gas and any carrier at the band edge of the material that each member names, in eV", "methods_and_checks": ["Plane-wave PAW DFT, with waves that fade out about a cutoff of 510 eV and end at 561, the one k-point (¼, ¼, ¼) and 0.01 eV of Gaussian smearing. A learned potential proposed each route, and r²SCAN and HSE06 each relaxed its ends and its elastic band, unless a member's note says otherwise. The other hybrids are single points on HSE06's path, and the other functionals on r²SCAN's. Each member has its own lowest route, so the partner atoms can differ, as well as what the series changes. A route has a start and an end. Each is this route's own local minimum, with the reactants or the products side by side, and their lowest form can lie well under it. Against 10 measured activation energies of H₂'s reaction with dangling bonds and of the H's loss, with zero-point terms, HSE06 was 0.35 eV off on average (16% of their size). That missed our marks, but beat predicting no change between like cases. The others' mean misses were: HISS 0.36 eV (17%), r²SCAN 0.39 eV (18%). At the Si and Ge of a channel, its barriers counted from H₂ in the gas were on average 0.33 eV too low (21%), and its energies to free an H atom 0.48 eV too high (18%). Some of the measured barriers count from H₂ dissolved in the oxide, which could move that first error by 0.1 eV (6%) either way. Those are all in Si, SiGe, SiC or SiO₂, and no other material's, passivant's or step's energy was checked."], "members": [{"member": "0%: a dangling bond on Si, backed by three O, with Si", "note": "In HSE06 the program warned that the band's barrier is doubtful. In HSE06 the top wasn't confirmed as a saddle point of first order.", "HSE06": 2.73, "HISS": 2.86, "r²SCAN": 2.62, "r²SCAN+rVV10": 2.51, "RPBE": 2.87}, {"member": "25%: a dangling bond on Si, backed by three O, with Si₀.₇₅Ge₀.₂₅", "HSE06": 2.73, "HISS": 2.86, "r²SCAN": 2.62, "r²SCAN+rVV10": 2.51, "RPBE": 2.87}], "agreement": {"margin": 0.05, "all methods": {"on_each_member's_sign": {"agree": 2, "disagree": 0}, "on_each_pair's_order": {"agree": 0, "disagree": 0, "too_close_to_tell": 1}}, "HISS against HSE06": {"on_each_member's_sign": {"agree": 2, "disagree": 0}, "on_each_pair's_order": {"agree": 0, "disagree": 0, "too_close_to_tell": 1}, "mean_difference": 0.13, "mean_absolute_difference_as_percent_of_the_mean_size": 4.8, "mean_absolute_difference_in_changes_between_members_as_percent_of_their_mean_size": null}, "r²SCAN against HSE06": {"on_each_member's_sign": {"agree": 2, "disagree": 0}, "on_each_pair's_order": {"agree": 0, "disagree": 0, "too_close_to_tell": 1}, "mean_difference": -0.11, "mean_absolute_difference_as_percent_of_the_mean_size": 4.0, "mean_absolute_difference_in_changes_between_members_as_percent_of_their_mean_size": null}, "r²SCAN+rVV10 against HSE06": {"on_each_member's_sign": {"agree": 2, "disagree": 0}, "on_each_pair's_order": {"agree": 0, "disagree": 0, "too_close_to_tell": 1}, "mean_difference": -0.22, "mean_absolute_difference_as_percent_of_the_mean_size": 8.1, "mean_absolute_difference_in_changes_between_members_as_percent_of_their_mean_size": null}, "RPBE against HSE06": {"on_each_member's_sign": {"agree": 2, "disagree": 0}, "on_each_pair's_order": {"agree": 0, "disagree": 0, "too_close_to_tell": 1}, "mean_difference": 0.14, "mean_absolute_difference_as_percent_of_the_mean_size": 5.1, "mean_absolute_difference_in_changes_between_members_as_percent_of_their_mean_size": null}}}]}